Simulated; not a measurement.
{"material": "amorphous Si₈₃B₁₇ oxynitride with 60% N", "nominal_atomic_percent": {"B": 6.87, "N": 35.74, "O": 23.83, "Si": 33.56}, "how_its_cells_were_made": "The learned potential PET-MAD-S 1.6 cooled 6 melts of about 102 atoms (starting temperature 3900 to 4300 K) at 110 to 120 K/ps, with its pressure corrected to DFT's, to 45% of their starting temperature, and then to 300 K in a few ps. VASP, in r²SCAN+rVV10 without spin, then relaxed each glass's atoms and volume at 0 K. Springs kept the hot anions from pairing. So fast a quench leaves more disorder than a real glass has, and the composition may really crystallise or unmix.", "caution": "Some of these results are doubtful; see the notes after them.", "cells": 6, "density": {"method": "The volume that VASP's r²SCAN+rVV10 gave after the learned potential's quench.", "known_error": "It was 4% from the measured density (root mean square) in 45 oxide glasses and dense films.", "caution": "Some of these results are doubtful; see the notes after them.", "g_per_cm3": 2.69, "notes_on_the_results": {"caution": ["In cell 2, 7.3% of the volume lies over 2.2 Å from any atom, where another cell of this glass has 0%. Such holes can put the density, the conductivity and the dielectric constants far under a dense film's."]}}, "thermal_conductivity": {"method": "Calculated by the harmonic theory of Allen and Feldman, in r²SCAN+rVV10 without spin, by our plane-wave PAW DFT code. That relaxed each cell's atoms again at its volume, to 0.003 eV/Å, and found its force constants by perturbation theory, at 500 eV and Γ. They were interpolated to 4×4×4 wavevectors, with the long-ranged forces of the Born charges. A mode's diffusivity sums its couplings to the others by the heat flux, and we gave that sum's delta function a Gaussian's standard deviation of 1.7 to 1.9 meV, which is four spacings of the lower half of the modes. The modes have Bose–Einstein statistics, and the structure is frozen at every temperature. Anharmonicity, the long free paths of sound waves, any electrons' heat and a film's interfaces are left out.", "known_error": "It usually reads low, and it failed its check on films. For about 55 bulk oxide glasses at room temperature, it gave a median 0.8 of the measured value, and 0.65 to 1.1 for eight in ten. About a quarter of those were measured as diffusivities, which we multiplied by our own heat capacities. For 19 oxide and nitride films the median was 0.8 too, but that range was 0.5 to 1.6, and it predicted the changes between one laboratory's films no better than assuming none. In–Zn and In–Ga–Zn oxides read 0.45 to 0.75, and no oxide of Hf or Zr could be checked. Other temperatures are nearly unchecked, and the cold values can be much lower still, as Si₃N₄'s was at 100 K.", "numerical_tests": "In tests on three to fourteen oxide cells each, other k-points, a higher cutoff or HSE06 moved the value at 300 K by under 2%. Twice the atoms moved Al₂O₃'s by 2%, and SiO₂'s by −1 ± 8%. VASP's force constants, with our own sum, agreed within 3% in two cells.", "cautions": ["Some of these results are doubtful; see the notes after them."], "at_300_k_w_per_m_k": 1.12, "its_standard_error_over_the_cells": 0.05, "by_cell_at_300_k_w_per_m_k": {"1": 1.16, "2": 0.981, "3": 1.32, "4": 1.16, "5": 1.05, "6": 1.06}, "thermal_diffusivity_at_300_k_mm2_per_s": 0.579, "by_temperature_w_per_m_k": {"100 K": 0.434, "150 K": 0.679, "200 K": 0.868, "250 K": 1.01, "300 K": 1.12, "400 K": 1.27, "500 K": 1.37, "600 K": 1.43}, "notes_on_the_results": {"cautions": ["In cells 1, 3, 4 and 6, halving or doubling the Gaussian changes the value at 100 K by 10 to 16%."]}}, "minimum_thermal_conductivity": {"method": "Cahill and Pohl's formula, for comparison, with the speeds of sound from Voigt's averages of VASP's r²SCAN+rVV10 elastic constants. For those a learned potential proposed how the ions follow a strain.", "known_error": "For about 75 oxides and nitrides, the value at 300 K was a median 1.0 times the measured one, and 0.7 to 1.6 for eight in ten. Such cells' Young's moduli average about a fifth under the measured ones, so the speeds are probably a tenth low.", "longitudinal_and_transverse_speeds_km_per_s": [8.67, 5.01], "at_300_k_w_per_m_k": 1.5, "at_high_temperature_w_per_m_k": 2.0}, "thermodynamics": {"method": "Our harmonic sums over the same r²SCAN+rVV10 modes of our DFT code, at constant volume.", "known_error": "They weren't checked against measurements. They leave out anharmonicity, expansion, the glass transition and the configurational entropy.", "heat_capacity_j_per_g_k": {"100 K": 0.191, "150 K": 0.344, "200 K": 0.486, "250 K": 0.611, "300 K": 0.718, "400 K": 0.883, "500 K": 0.995, "600 K": 1.07}, "vibrational_entropy_at_300_k_j_per_k_and_mole_of_atoms": 10.7, "zero_point_energy_mev_per_atom": 114.0}, "vibrations": {"method": "Our sums over the same harmonic r²SCAN+rVV10 modes and Allen–Feldman diffusivities of our DFT code, with the cells pooled. A participation ratio is 1 where all atoms share a mode's energy equally.", "known_error": "They weren't checked against measurements. In four cells of various glasses, VASP's wavenumbers agreed within about 5 cm⁻¹ (root mean square). So small a cell describes the lowest band poorly, and overstates a localised mode's participation ratio.", "columns": ["per cent of the modes", "their mean diffusivity in mm²/s", "per cent of the conductivity at 300 K", "their mean participation ratio at Γ", "per cent of the infrared intensity at Γ, by the Born charges of every cell"], "by_wavenumber_per_cm": {"0 to 200": [10.0, 1.012, 30.7, 0.44, 0.3], "200 to 400": [23.7, 0.64, 40.4, 0.47, 3.7], "400 to 600": [19.1, 0.454, 17.9, 0.45, 10.4], "600 to 800": [16.6, 0.315, 7.1, 0.33, 15.6], "800 to 1000": [15.0, 0.206, 2.5, 0.22, 37.1], "1000 to 1200": [11.1, 0.229, 1.2, 0.17, 21.0], "1200 to 1400": [3.5, 0.153, 0.1, 0.07, 8.5], "1400 to 1600": [0.6, 0.074, 0.0, 0.03, 1.6], "1600 to 1800": [0.1, 0.035, 0.0, 0.02, 0.6], "1800 to 2000": [0.2, 0.021, 0.0, 0.02, 0.9], "2000 to 2200": [0.1, 0.013, 0.0, 0.02, 0.3]}}, "dielectric_response": {"method": "Perturbation theory in r²SCAN+rVV10 by our DFT code, on a shifted 2×2×2 mesh, with the ions' part from the harmonic modes at Γ. One soft mode can dominate that part in a cell, so these are medians over every cell.", "known_error": "These weren't themselves checked against measurements. In 356 oxide cells both constants were a median 2% above those of a method in VASP, whose static constant erred by about 25% against measured oxides. That one was 1.6 to 1.8 times too high for five of nine films with much La or Zr, and only 0.4 to 0.6 of the four highest measured constants, those of Nb₂O₅, SrTa₂O₆, LaLuO₃ and a bismuth borate.", "electronic_dielectric_constant": 3.23, "static_dielectric_constant": 6.16, "mean_born_charges_e": {"B": 2.0, "N": -2.19, "O": -1.87, "Si": 3.25}}, "notes_on_the_results": {"caution": ["In these cells, as last relaxed in r²SCAN+rVV10 by our DFT code, boron has only two neighbours within 2 Å at 5 of 42 sites. The learned potential's fast quench often leaves such atoms, which a real glass needn't have. In r²SCAN+rVV10, cells with them typically have a harmonic mode at 1,800 to 2,100 cm⁻¹, which cells without them lack."]}, "run_times": ["r²SCAN+rVV10 relaxation, perturbation theory with a field and Allen–Feldman sums in our DFT code, 6 runs (99 to 104 atoms): 289 to 384 s each on 16 vCPUs (AMD EPYC)."]}